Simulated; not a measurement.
{"property": "migration barrier, by several methods", "host": "MoS2", "host_structure": "bulk 2H", "defect": "interstitial H", "charge": 1, "unpaired_electrons": 0, "definition": "The highest point of the lowest path that was found on which the guest can travel without end in at least one direction, counted from the defect's lowest form (a form is a relaxed local minimum), at a fixed charge and spin. As for diffusion in equilibrium, the path needn't pass through that form, though a guest that starts there has to get out of it first. The guest may take a host atom's site while that atom stays beside it (within 3.3 Å for the lowest form, unless the path has a lower one, and about 4.7 Å on the way, or 0.3 Å more in the larger cell). It leaves out the energy to form the defect, and any trapping at others. That path is r²SCAN's, for travel within the (0 0 1) plane. A rough first look in r²SCAN tried the charges +1 and −1. This one was taken as the lowest of those over part of the gap. It needn't be the stable one at a given Fermi level.", "in_every_method": "The structures are r²SCAN's, in fixed supercells on the host's measured lattice (Physical Review B 65, 092105, 2002), and the other methods' values are at those. A method shares the doubts of those that it builds on. There is no zero-point, thermal or spin–orbit term, and the two functionals have no added dispersion term. The values are for supercells with no spin polarisation, and a state with opposite moments on two parts of the defect can be lower. A charged cell has a uniform background, and no correction, which would nearly cancel in a barrier.", "check_against_measurements": "Only the two functionals were set against measurements of anything like this defect. The search can miss a lower form or path, which no later method would mend, and a measured barrier can include trapping or be along a harder direction.", "methods": [{"method": "r²SCAN", "program": "dft", "how": "Plane-wave PAW DFT, on the host's measured lattice (Physical Review B 65, 092105, 2002), with the supercell fixed and all atoms free, but for one far atom in each layer, whose two coordinates along the layer were fixed to keep the layers in register. Forms were relaxed from many starts and joined by climbing-image elastic bands, in r²SCAN at 420 eV, in 72 sites with one mean-value k-point. The search then went on from its low forms and hops in 192 sites with one mean-value k-point. In all it took 61 relaxations and 33 bands in r²SCAN. r²SCAN's barrier is from single points on the deciding structures, at 520 eV with 2×2×2 k-points. Those runs were made earlier, and aren't among the times below.", "known_error": "It missed 10 loosely measured barriers of interstitials, most in nitrides, by 0.43 eV on average (at worst 1.15 too low).", "barrier_eV": 0.19}, {"method": "HSE06", "program": "dft", "how": "r²SCAN's value, plus the change from r²SCAN to HSE06 in self-consistent single points, in 72 sites at 520 eV with one mean-value k-point.", "known_error": "With its own structures it did about as well as r²SCAN on those.", "barrier_eV": 0.29}, {"method": "RPA+ on r²SCAN's orbitals", "program": "dft", "how": "r²SCAN's value, plus the change from r²SCAN to exact exchange with random-phase correlation and a local short-range correction, evaluated once on r²SCAN's orbitals. That is for the whole cell of 72 sites at 500 eV, without the cores' correlation, at the one k-point (½, ½, 0).", "known_error": "It wasn't checked on this sort of defect, and was no nearer than r²SCAN to other guests' measured barriers. Another k-point moved its change by up to 0.24 eV in a test with a small gap, and by 0.03 or less in four others.", "barrier_eV": 0.29, "each_run_with_its_scf": ["24.4 minutes on 32 vCPUs, with 23 GiB", "24.2 minutes on 32 vCPUs, with 23 GiB"]}, {"method": "RPA+ on HSE06's orbitals", "program": "dft", "how": "HSE06's value, plus the change from HSE06 to exact exchange with random-phase correlation and a local short-range correction, evaluated once on HSE06's orbitals. That is for the whole cell of 72 sites at 500 eV, without the cores' correlation, at the one k-point (½, ½, 0).", "known_error": "It wasn't checked on this sort of defect, and was no nearer than r²SCAN to other guests' measured barriers. Other k-points moved its change by up to 0.05 eV in five hops in Si and Ge.", "doubts": ["Some of these results are doubtful; see the notes after them."], "barrier_eV": 0.3, "each_run_with_its_scf": ["30.1 minutes on 32 vCPUs, with 29 GiB", "29.4 minutes on 32 vCPUs, with 29 GiB"], "notes_on_the_results": {"doubts": ["The program warned of gap_may_close, as given below."]}}, {"method": "CCSD(T) embedded in RPA+", "program": "dft", "how": "The value in RPA+ on HSE06's orbitals, plus the change when coupled cluster with singles, doubles and perturbative triples replaces it for 48 electrons on and around 1 H and 6 S, in the same cell and at the same k-point. It keeps about 8 to 11 virtual natural orbitals for each occupied one, with an MP2 correction for more. The rest of the crystal stays in RPA+.", "known_error": "It wasn't checked on this sort of defect, and was no nearer than r²SCAN to other guests' measured barriers. A larger region or more virtual orbitals moved it by up to 0.03 eV in five simple closed-shell hops.", "doubts": ["Some of these results are doubtful; see the notes after them."], "barrier_eV": 0.3, "each_run_with_its_scf_and_rpa": ["67.1 minutes on 32 vCPUs, with 39 GiB", "64.9 minutes on 32 vCPUs, with 39 GiB"], "notes_on_the_results": {"doubts": ["The program warned of gap_may_close, as given below."]}}], "warnings_in_those_runs": {"gap_may_close": "In an SCF for embedding: The band gap may be spurious or overestimated because this calculation uses exact exchange with too few k-points.", "correlation_precision": "With these settings, the correlated method runs partly below double precision."}, "structures": {"about": "r²SCAN's places in the smaller cell, in Å, of the atoms near the change, at the minimum and then at the saddle, where like atoms are paired by nearness. The saddle needn't lie beside the minimum, so the arrows needn't show a single hop, and an atom's periodic image may be nearer to the guest than the place that is shown. A star marks CCSD(T)'s region.", "unit_cell_ang": [[3.169, 0.0, 0.0], [-1.585, 2.744, 0.0], [0.0, 0.0, 12.324]], "supercell_ang": [[9.507, 5.489, 0.0], [0.0, -10.978, 0.0], [0.0, 0.0, -12.324]], "atoms": ["H* 0.00 0.00 0.00 → 0.01 -0.88 0.27", "S* 0.00 0.02 -1.36 → 0.01 -0.07 -1.19", "S* 0.01 -1.80 1.81 → 0.01 -1.69 1.73", "S* -1.58 0.95 1.81 → -1.59 0.99 1.79", "S* 1.59 0.95 1.81 → 1.61 1.00 1.79", "S* 1.60 -2.74 -1.25 → 1.60 -2.76 -1.25", "S* -1.59 -2.74 -1.25 → -1.59 -2.76 -1.25", "Mo 0.01 0.03 3.37 → 0.01 0.09 3.34", "Mo 0.00 -1.85 -2.81 → 0.01 -1.85 -2.79"]}, "run_times": ["r²SCAN single point, in the DFT code, 2 runs (73 atoms): 7 s each on 16 vCPUs (AMD EPYC).", "HSE06 single point, in the DFT code, 2 runs (73 atoms): 37 to 44 s each on 16 vCPUs (AMD EPYC).", "RPA+ single point on r²SCAN's orbitals, in the DFT code, 2 runs (73 atoms): 1,455 to 1,465 s each on 32 vCPUs (AMD EPYC).", "RPA+ single point on HSE06's orbitals, in the DFT code, 2 runs (73 atoms): 1,767 to 1,810 s each on 32 vCPUs (AMD EPYC).", "CCSD(T) within RPA+ single point on HSE06's orbitals, in the DFT code, 2 runs (73 atoms): 3,895 to 4,028 s each on 32 vCPUs (AMD EPYC)."]}